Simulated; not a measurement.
{"formula": "C8H5BrN2S", "space_group": "P-1", "property": "band gap", "method": {"name": "HSE06, without phonons or spin–orbit coupling, but for the values that name the coupling", "program": "dft", "known_error": ""}, "notes": ["Coordinates of k are in the reciprocal axes of the conventional cell."], "structure": {"cell": {"a": 5.752, "b": 7.117, "c": 9.875, "alpha": 84.89, "beta": 87.77, "gamma": 78.85}, "sites": [["C", "2i", 0.0002, 0.2657, 0.4571], ["C", "2i", 0.0047, 0.8586, 0.1653], ["C", "2i", 0.0206, 0.6571, 0.7647], ["C", "2i", 0.075, 0.7539, 0.4008], ["C", "2i", 0.079, 0.1543, 0.7012], ["C", "2i", 0.2163, 0.264, 0.2413], ["C", "2i", 0.3086, 0.6809, 0.3614], ["C", "2i", 0.3747, 0.7011, 0.2255], ["H", "2i", 0.112, 0.6004, 0.8577], ["H", "2i", 0.1136, 0.07, 0.9146], ["H", "2i", 0.2622, 0.092, 0.6782], ["H", "2i", 0.4369, 0.6096, 0.4352], ["H", "2i", 0.4445, 0.3561, 0.8061], ["N", "2i", 0.1397, 0.6564, 0.6433], ["N", "2i", 0.2277, 0.7873, 0.1274], ["S", "2i", 0.2928, 0.188, 0.4056], ["Br", "2i", 0.4427, 0.2362, 0.1]], "relaxed_in": "r²SCAN+rVV10", "starting_structure": "a measured one from the Crystallography Open Database"}, "values": {"band_gap_eV": 3.28, "gap_type": "indirect", "valence_top_at": "zone-boundary point k = (0.5, 0, 0.5)", "conduction_bottom_at": "zone-boundary point k = (0.5, 0, 0)", "least_direct_gap_eV": 3.32, "least_direct_gap_at": "zone-boundary point k = (0.5, 0, 0.5)", "band_gap_with_spin_orbit_eV": 3.28}, "ground_state": {"method": "r²SCAN+rVV10", "program": "dft", "energy_above_hull_meV_per_atom": 333, "band_gap_eV": 2.6, "magnetic_order": "none"}, "notes_on_the_results": {"notes": ["Spin–orbit coupling doesn't change the gap in r²SCAN on this structure, and so is taken not to change HSE06's.", "The remaining notes are on the crystal's structure and ground state.", "Its volume ends 6% smaller than in the measured structure from which it began. The calculation leaves out thermal and zero-point expansion."]}, "run_times": {"this_property": ["HSE06 single point with band energies (34 atoms, 24 k-points, bands at 4 k-points): 22 s on 16 vCPUs (AMD EPYC).", "r²SCAN single point, 2 runs (34 atoms): 6 s (24 k-points) and 10 s (112 k-points) on 16 vCPUs (AMD EPYC).", "r²SCAN single point with band energies, 3 runs (34 atoms, 24 k-points): from 7 s (bands at 45 k-points) to 13 s (bands at 115 k-points) on 16 vCPUs (AMD EPYC), summing to 29 s.", "r²SCAN+SOC single point with band energies (34 atoms, 24 k-points, with a search for the band edges over many further k-points): 16 s on 16 vCPUs (AMD EPYC).", "Together these used 22 vCPU-minutes.", "Of these, the runs added for a study of the band edges with spin–orbit coupling (methods run: r²SCAN, r²SCAN+SOC) used 16 vCPU-minutes.", "A calculation may also rest on runs that weren't added for it."]}}